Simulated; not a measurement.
{"formula": "Mn3V2O8", "space_group": "Cmce", "property": "lattice thermal conductivity", "of": {"temperature_K": 300}, "method": {"name": "the phonons' Boltzmann equation with three-phonon, four-phonon and isotope scattering but none by spins, and wave-like tunnelling between branches, on forces from r²SCAN+U", "program": "The DFT code, phono3py 4.13 and FourPhonon 1.3, with our own scripts for the force constants", "known_error": "In our test of r²SCAN near 300 K on 44 crystals that are bonded in three dimensions, it lay typically 13% above single crystals' measured values and 50% above polycrystals', and one in ten was off by a factor of 2. None of those was a metal or a magnet, or held hydrogen."}, "notes": ["The conductivity is a mean over directions, for the perfect lattice as it is at 0 K, whether or not that survives to this temperature.", "The force constants were fitted to the forces in 54 randomly displaced supercells, with Born charges found by perturbation theory with PBEsol+U, on the crystal as relaxed in that, with a U of 3.9 eV on Mn and 2.4 eV on V.", "The forces are those of the ferrimagnetic state that was calculated, at 0 K. Heat that the spins carry is left out, and so is their scattering of phonons. That scattering would lower the lattice's part, above all where the spins are disordered. In our test at 300 K, MnF₂, MnO and MnTe, and NiO and Fe₂O₃ with a U, came out at 0.7 to 1.4 times their measured conductivities, but Cr₂O₃ at 3.4 times.", "The strongest bonds set the cubic forces' share, which says little of a loosely held atom.", "The carriers' medians are weighted by the heat that each mode carries, and that of the free path needn't be the product of the other two. These medians follow whichever modes still carry the heat, so more scattering can raise them.", "Branches are counted from the lowest at each wavevector.", "The phonons' mesh has 210 wavevectors, and a listed mode's share of the heat is that of all its equivalent wavevectors together. The modes nearest Γ also stand for the longer waves that the mesh misses, so their shares, and those of the lowest frequencies, depend on the mesh.", "Tunnelling between branches is in the conductivity, and is left out of the shares of the heat and of the medians.", "The grains' walls are taken to scatter every phonon. The values by axis within one grain have the bulk crystal's tunnelling.", "An element's sites are numbered in the order in which the structure lists them.", "The heat capacity and the diffusivity too are the vibrations' alone.", "Wavevectors q are in the reciprocal axes of the conventional cell.", "The remaining notes are on the crystal's structure and ground state.", "A non-collinear magnetic order, of which none was calculated, may be lower.", "In our tests on oxides of divalent Mn or Ni, the gap in r²SCAN with a U was mostly too narrow, by up to 1.8 eV.", "r²SCAN+U can choose the wrong magnetic order, or give one to a crystal that really has none."], "caution": "The crystal's structure or ground state is in some doubt; see the notes after the results.", "structure": {"cell": {"a": 6.223, "b": 11.736, "c": 8.473}, "sites": [["Mn", "4a", 0, 0, 0], ["Mn", "8e", 0.25, 0.1365, 0.25], ["V", "8f", 0, 0.121, 0.6188], ["O", "8f", 0, 0.0018, 0.7499], ["O", "8f", 0, 0.2466, 0.7235], ["O", "16g", 0.2239, 0.1173, 0.5027]], "relaxed_in": "r²SCAN+U (U = 1.7 eV on Mn and 1 eV on V)", "starting_structure": "a measured one from the Crystallography Open Database"}, "values": {"conductivity_W_per_m_K": 4.1, "conductivity_by_axis_W_per_m_K": {"a": 4.0, "b": 3.7, "c": 4.5}, "isotopically_pure_conductivity_W_per_m_K": 4.1, "conductivity_in_100_nm_grains_W_per_m_K": 2.8, "conductivity_by_axis_within_one_100_nm_grain_W_per_m_K": {"a": 3.0, "b": 2.5, "c": 3.0}, "frequency_below_which_heat_is_carried_in_100_nm_grains_cm-1": {"50%": 72, "90%": 187}, "percent_of_heat_by_the_lowest_three_branches_in_100_nm_grains": 69, "lattice_thermal_diffusivity_mm2_per_s": 1.5, "isochoric_heat_capacity_MJ_per_m3_K": 2.66, "heat_carriers": {"median_free_path_nm": 38, "median_speed_km_per_s": 3.1, "median_lifetime_ps": 11, "percent_of_heat_capacity_that_carries_half_the_heat": 0.45}, "frequency_below_which_heat_is_carried_cm-1": {"50%": 62, "90%": 150}, "percent_of_heat_by_frequency_cm-1": {"0 to 50": 39, "50 to 75": 25, "75 to 100": 18, "100 to 125": 5, "125 to 150": 3, "150 to 175": 3, "175 to 200": 1, "200 to 225": 1, "225 to 250": 1, "over 250": 5}, "percent_of_heat_by_branch": {"1": 24, "2": 31, "3": 23, "4": 4, "5": 2, "6": 1, "7 to 78": 15}, "modes_that_carry_the_most_heat": [{"branch": 1, "at": "q = (0, 0, 1/5)", "equivalent_wavevectors": 2, "frequency_cm-1": 25, "speed_km_per_s": 3.2, "lifetime_ps": 91, "percent_of_heat": 5.4}, {"branch": 2, "at": "q = (0, 1/3, 0)", "equivalent_wavevectors": 2, "frequency_cm-1": 31, "speed_km_per_s": 3.1, "lifetime_ps": 69, "percent_of_heat": 5.2}, {"branch": 3, "at": "q = (1/7, 0, 1/5)", "equivalent_wavevectors": 4, "frequency_cm-1": 69, "speed_km_per_s": 6.0, "lifetime_ps": 12, "percent_of_heat": 4.3}, {"branch": 2, "at": "q = (0, 0, 1/5)", "equivalent_wavevectors": 2, "frequency_cm-1": 28, "speed_km_per_s": 3.5, "lifetime_ps": 53, "percent_of_heat": 3.9}, {"branch": 3, "at": "q = (0, 1/3, 1/5)", "equivalent_wavevectors": 4, "frequency_cm-1": 77, "speed_km_per_s": 5.4, "lifetime_ps": 11, "percent_of_heat": 3.8}, {"branch": 3, "at": "q = (0, 0, 1/5)", "equivalent_wavevectors": 2, "frequency_cm-1": 50, "speed_km_per_s": 6.1, "lifetime_ps": 16, "percent_of_heat": 3.7}, {"branch": 2, "at": "q = (1/7, 1/3, 1/5)", "equivalent_wavevectors": 8, "frequency_cm-1": 51, "speed_km_per_s": 3.3, "lifetime_ps": 16, "percent_of_heat": 3.4}, {"branch": 1, "at": "q = (1/7, 1/3, 0)", "equivalent_wavevectors": 4, "frequency_cm-1": 41, "speed_km_per_s": 3.1, "lifetime_ps": 29, "percent_of_heat": 3.4}], "heat_capacity_weighted_anharmonic_linewidth_percent_of_frequency": 2.8, "cubic_forces_at_classical_thermal_displacements_percent_of_harmonic": 16, "four_phonon_percent_of_heat_carrying_phonons_scattering": 5, "tunnelling_percent_of_conductivity": 12}, "ground_state": {"method": "r²SCAN+U", "program": "dft", "energy_above_hull_meV_per_atom": 0, "magnetic_order": "ferrimagnetic", "kind_of_order_is_decided_in_this_method": false}, "notes_on_the_results": {"notes": ["The conductivity would be 5% higher without four-phonon scattering, and unchanged in the relaxation-time approximation.", "Our own correction for the longest sound waves, which phono3py's mesh samples poorly, gives 18% of the conductivity.", "Tunnelling isn't calculated again for the mean values without four-phonon scattering, with one isotope of each element and in grains, but is held at 0.47 W/(m K).", "By the fitted force constants, the lowest optical mode at Γ is 108 cm⁻¹, moving the atoms mostly along b, with 52% of its kinetic energy on Mn (52% on Mn2), 25% on O (15% on O2) and 23% on V; and the lowest mode of the waves that double the cell, at q = (0, 0, 1/2), is 61 cm⁻¹, moving the atoms mostly along b, with 48% of its kinetic energy on Mn (29% on Mn2 and 19% on Mn1), 29% on O (13% on O3) and 23% on V.", "A separate calculation of its harmonic spectrum, by frozen waves, found no imaginary mode at its own wavevectors.", "The remaining notes are on the crystal's structure and ground state.", "The magnetic order is undecided, since the lowest states are too close to rank with confidence.", "The gap depends on the order: in r²SCAN+U and on the same k-points, another state, with opposed spins and no net moment, has a gap that is 0.27 eV wider."]}, "run_times": {"this_property": ["Drawing of randomly displaced supercells: 2 s on 4 vCPUs (AMD EPYC).", "r²SCAN+U single point, 6 runs (spin-polarised): from 73 s (78 atoms, 2×2×2 k-mesh) to 3.3 min (104 atoms, 2 k-points) on 4 vCPUs, summing to 13 min.", "r²SCAN+U single point, 52 runs (spin-polarised): from 16 s (78 atoms, 4 k-points) to 90 s (130 atoms, 6 k-points) on 16 vCPUs, summing to 36 min.", "PBEsol+U single point (26 atoms, 36 k-points, spin-polarised): 18 s on 4 vCPUs (AMD EPYC).", "PBEsol+U single point (26 atoms, 144 k-points, spin-polarised): 15 s on 16 vCPUs (AMD EPYC).", "PBEsol+U relaxation (26 atoms, 36 k-points, spin-polarised, 5 steps): 13 s on 16 vCPUs (AMD EPYC).", "PBEsol+U single point with band energies, 3 runs (26 atoms, 144 k-points, spin-polarised): from 15 s (bands at 10 k-points) to 23 s (bands at 58 k-points) on 16 vCPUs (AMD EPYC), summing to 55 s.", "PBEsol+U DFPT permittivity and Born charges with their ground state (26 atoms, 72 k-points, 288-point k-mesh for the field's response in a reduced basis, spin-polarised): 10 min on 16 vCPUs (AMD EPYC).", "phono3py and FourPhonon, phonon Boltzmann transport with three-phonon scattering and randomly sampled four-phonon processes, after a fit of force constants to given forces (26 atoms, 210 three-phonon q-points): 4.0 min on 16 vCPUs (AMD EPYC).", "Together these used 15 vCPU-hours."]}}